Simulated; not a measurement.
{"formula": "KCuHfSe2S", "space_group": "Cmcm", "property": "effective masses", "method": {"name": "r²SCAN without spin–orbit coupling or phonons, as the bare bands' conductivity masses, averaged over each edge's carriers at 300 K", "program": "The DFT code and BoltzTraP2 26.3.1"}, "notes": ["A carrier's mass is the harmonic mean over directions.", "The distance to the next band is the least at one k-point, among the states within 0.1 eV of the edge.", "Coordinates of k are in the reciprocal axes of the conventional cell.", "The remaining notes are on the crystal's structure and ground state.", "r²SCAN puts Cu's and Ag's filled d levels too high, so such a compound's gap is typically 0.6 to 1.1 eV too narrow, and can close."], "caution": "Some of these results are doubtful; see the notes after them.", "values": {"electron_mass_mₑ": 0.59, "electron_masses_by_direction_mₑ": {"along a": 0.22, "along c": 3.1, "along b": 6.4}, "electron_density_of_states_mass_mₑ": 1.5, "effective_density_of_conduction_states_at_300_K_per_cm3": 4.6e+19, "conduction_bottom_at": "zone-boundary point k = (0, 1, 0)", "distance_to_the_next_conduction_band_eV": 0.01, "hole_mass_mₑ": 0.57, "hole_masses_by_direction_mₑ": {"along a": 0.25, "along c": 0.91, "along b": 6.3}, "hole_density_of_states_mass_mₑ": 0.97, "effective_density_of_valence_states_at_300_K_per_cm3": 2.4e+19, "valence_top_at": "Γ", "distance_to_the_next_valence_band_eV": 0.32}, "structure": {"cell": {"a": 3.83, "b": 14.462, "c": 9.894}, "sites": [["K", "4c", 0, 0.2625, 0.25], ["Cu", "4c", 0, 0.5337, 0.25], ["Hf", "4a", 0, 0, 0], ["Se", "8f", 0, 0.3735, 0.5486], ["S", "4c", 0, 0.9434, 0.25]], "relaxed_in": "r²SCAN", "starting_structure": "a calculated one from the Open Quantum Materials Database"}, "ground_state": {"method": "r²SCAN", "program": "dft", "energy_above_hull_meV_per_atom": 0, "magnetic_order": "none"}, "notes_on_the_results": {"notes": ["The gap of these bands, 0.76 eV, is well under HSE06's with spin–orbit coupling, 1.30, so a light band's mass is probably too light."], "on_the_method": {"known_error": "These bands' gap is far from HSE06's, which our tests don't cover, and a light band's mass can then be off by a factor of two or more."}}, "run_times": {"this_property": ["r²SCAN single point with band energies, 5 runs (12 atoms, 96 k-points): from 11 s (bands at 116 k-points) to 38 s (bands at 320 k-points) on 16 vCPUs (Intel Xeon), summing to 1.9 min.", "r²SCAN single point with band energies (12 atoms, 96 k-points, bands at 10 k-points): 12 s on 4 vCPUs (AMD EPYC).", "BoltzTraP2, band interpolation and Boltzmann transport (12 atoms, 4 bands, 417 irreducible k-points): 17 s on 4 vCPUs (AMD EPYC).", "Together these used 32 vCPU-minutes."]}}